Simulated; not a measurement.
{"reaction": "SnMe3(OEt) → SnHMe3 + MeCHO", "what": "β-Hydride elimination from OEt in ethoxotrimethyltin, in the gas", "ligands": {"Me": "methyl", "OEt": "ethoxo"}, "about": "Each species is calculated as one uncharged molecule in vacuum, in its lowest form found, whatever its form in a real solid, liquid or vapour. Molecules are chosen to fill series, and some have never been made.", "series": ["β-Hydride elimination from OEt in MMe3(OEt), in the gas", "β-Hydride elimination from X in SnMe3X, in the gas", "β-Hydride elimination from OEt in Sn(OEt)Z3, in the gas"], "method": {"program": "The DFT code, in Gaussian basis sets, with all electrons and scalar relativity (X2C).", "structures": "Shapes, conformers and spins were searched with the learned potential OrbMol-v2. The lowest few of each spin were then relaxed in PBE0-D3(BJ), which also gave the harmonic vibrations. That used x2c-TZVPPall on C and H, and the energies' basis on other atoms.", "energies": "Single points on those structures, each with a search for lower electronic states, in x2c-TZVPPall (quadruple zeta from K on) with added diffuse functions, and with no counterpoise correction. Open shells are unrestricted, and so is a singlet where that lowers it. Each species has the spin that is lowest in ωB97M-V, which is the main method. ωB97M(2) is a double hybrid.", "CCSD(T)": "On restricted Hartree–Fock orbitals, in x2c-TZVPPall, plus MP2's change on going to x2c-QZVPPall with added diffuse functions. Hf to Hg instead have cc-pwCVTZ-PP and cc-pwCVQZ-PP, with core potentials. The valence is correlated, with any shells just under it, and the rest is frozen. It isn't extrapolated to a complete basis.", "thermal_terms": "An ideal gas at 1 bar, of rigid rotors with PBE0-D3(BJ)'s unscaled harmonic vibrations. The entropy of modes under about 100 cm⁻¹ is damped by Grimme's formula. Only one conformer counts, so entropies and free energies of floppy molecules are rough. All the methods share these terms, and the spin–orbit shift.", "charges_and_bond_orders": "Intrinsic charges and spin populations come from the DFT code's own form of intrinsic atomic orbitals, and bond orders are Wiberg–Mayer indices in similar orbitals.", "spin_orbit_coupling": "Its shift is that of self-consistent two-component PBE0, in a triple-zeta basis with spin–orbit core potentials on heavy atoms. A light degenerate radical has its first-order lowering instead, and a free F, Cl or Br atom has its hydride's shift plus that lowering (an atom's from the DFT code's built-in PBE atom)."}, "check_against_measurements": "This kind of step is unchecked, as the check had no such case. On 16 measured enthalpies of reductive elimination (of H2, CH4, SiH4 or a halogen, mostly from groups 13 and 14), ωB97M-V is off by a mean of 11 kJ/mol (3.7%), and passes the marks that were set beforehand.", "check_of_the_search": "Of 139 random reactions that were searched again, with 2.5 times the effort and other random starts, 0 of 263 species and 2 of 32 saddles came out over 4 kJ/mol lower. The largest fall in a barrier was 41 kJ/mol (13%). The reaction enthalpies moved by a mean of 0.1 kJ/mol (0.04%). That leaves out 1 whose repeat hadn't ended.", "products_less_reactants": {"enthalpy_at_298_K_kJ_per_mol": {"ωB97M-V": 92.8, "PBE0-D3(BJ)": 96.8, "r²SCAN-D4": 97.3, "ωB97M(2)": 95.1, "CCSD(T)": 96.3}, "agreement": "The 5 values agree on its sign. They span 5 kJ/mol, or 5% of ωB97M-V's.", "its_parts_kJ_per_mol": {"ωB97M-V electronic energy": 111.7, "spin–orbit shift": -0.2, "PBE0-D3(BJ) zero-point energy": -19.1, "heating to 298 K": 0.3}, "PBE0-D3(BJ)_entropy_at_298_K_J_per_mol_K": 156, "ωB97M-V_Gibbs_energy_at_1_bar_kJ_per_mol": {"298 K": 46, "500 K": 11, "700 K": -24}, "D3(BJ)_dispersion's_part_of_PBE0's_value_kJ_per_mol": 9.5}, "barrier": {"path": "One step, in the reactant's spin, in which a hydrogen moves from the ligand's β carbon to the centre, through a four-membered ring. No other mechanism was searched, and one may be faster.", "search": "It's the lowest found in 16 tries with the learned potential OrbMol-v2, refined in PBE0-D3(BJ). Only the potential's own saddle, which lies close by, was followed downhill to both sides.", "check_against_measurements": "This reaction counts as unchecked, as the check had too few cases like it. A check on 9 measured activation energies (of β-hydride elimination from alkyls of B, Al and Ga, and of the decay of SiH4, Si2H6 and GeH4) missed its marks, as only 5 gave a saddle in PBE0. With ωB97M-V added for such saddles, 9 of the same cases give one, and ωB97M-V is off by a mean of 10 kJ/mol (6.3%), and most on Si2H6, whose saddle lies under its products. Its changes between like molecules are 83% off, and too few are clear for a verdict.", "from_the_separate_reactants_to_the_saddle_without_tunnelling": {"enthalpy_at_298_K_kJ_per_mol": {"ωB97M-V": 203.0, "PBE0-D3(BJ)": 193.3, "r²SCAN-D4": 184.3, "ωB97M(2)": 207.2, "CCSD(T)": 207.4}, "agreement": "The 5 values agree on its sign. They span 23 kJ/mol, or 11% of ωB97M-V's.", "its_parts_kJ_per_mol": {"ωB97M-V electronic energy": 219.3, "spin–orbit shift": -0.1, "PBE0-D3(BJ) zero-point energy": -14.5, "heating to 298 K": -1.8}, "PBE0-D3(BJ)_entropy_at_298_K_J_per_mol_K": -10, "ωB97M-V_Gibbs_energy_at_1_bar_kJ_per_mol": {"298 K": 206, "500 K": 206, "700 K": 206}, "D3(BJ)_dispersion's_part_of_PBE0's_value_kJ_per_mol": -2.7}, "saddle_in_PBE0-D3(BJ)": {"imaginary_wavenumber_cm⁻¹": 495, "breaking": [{"bond": "C–H", "length_Å": 1.389, "order": 0.47}, {"bond": "Sn–O", "length_Å": 2.445, "order": 0.15}], "forming": [{"bond": "Sn–H", "length_Å": 1.904, "order": 0.34}], "moving_hydrogen's_intrinsic_charge_e": -0.09, "centre's_intrinsic_charge_e": 1.33, "atoms_Å": "Sn 0.000 0.000 0.000; C -2.040 -0.526 -0.284; H -2.401 -1.120 0.555; H -2.138 -1.073 -1.219; H -2.624 0.391 -0.354; C 0.351 0.249 2.131; H -0.393 0.919 2.561; H 1.346 0.657 2.307; H 0.277 -0.722 2.626; C 1.655 -1.016 -0.862; H 2.078 -1.718 -0.143; H 1.329 -1.529 -1.763; H 2.408 -0.277 -1.133; C 1.062 2.934 -2.059; C -0.075 2.014 -1.671; O -0.195 0.884 -2.271; H 0.849 3.294 -3.070; H 1.147 3.792 -1.389; H 2.004 2.387 -2.090; H 0.248 1.859 -0.329; H -1.000 2.583 -1.439"}}, "rates": {"method": "Transition-state theory for this one path, with no tunnelling or recrossing. It's capped where the step or its reverse would outrun the collisions of hard spheres 5 Å across. It's the forward rate alone, in the high-pressure limit, so a small molecule at a reactor's pressure can be far slower, and a surface far faster. The rates aren't checked against measurements, and an error of 10 kJ/mol changes one 8-fold at 300 °C. The methods share their entropies, whose error can be tenfold too, and isn't in the spread.", "200 °C": {"log10_of_the_rate_per_s": {"ωB97M-V": -9.8, "PBE0-D3(BJ)": -8.7, "r²SCAN-D4": -7.7, "ωB97M(2)": -10.2, "CCSD(T)": -10.3}, "spread_across_methods_in_powers_of_ten": 2.6, "in_ωB97M-V": {"set_by": "the saddle", "ΔH_kJ_per_mol": 203, "log10_of_the_prefactor_of_exp(−ΔH/RT)_per_s": 12.6}}, "300 °C": {"log10_of_the_rate_per_s": {"ωB97M-V": -5.7, "PBE0-D3(BJ)": -4.8, "r²SCAN-D4": -4.0, "ωB97M(2)": -6.1, "CCSD(T)": -6.1}, "spread_across_methods_in_powers_of_ten": 2.1, "in_ωB97M-V": {"set_by": "the saddle", "ΔH_kJ_per_mol": 202, "log10_of_the_prefactor_of_exp(−ΔH/RT)_per_s": 12.7}}, "400 °C": {"log10_of_the_rate_per_s": {"ωB97M-V": -2.9, "PBE0-D3(BJ)": -2.1, "r²SCAN-D4": -1.4, "ωB97M(2)": -3.2, "CCSD(T)": -3.2}, "spread_across_methods_in_powers_of_ten": 1.8, "in_ωB97M-V": {"set_by": "the saddle", "ΔH_kJ_per_mol": 202, "log10_of_the_prefactor_of_exp(−ΔH/RT)_per_s": 12.8}}}, "species": [{"species": "SnMe3(OEt)", "name": "ethoxotrimethyltin", "formula": "C5H14OSn", "spin": "singlet", "starts_relaxed": {"by the learned potential": 32, "by DFT, until clearly higher": 3}, "in_PBE0-D3(BJ)": {"bonds_to_the_centre": [{"ligand": "Me", "count": 3, "distances_Å": {"Sn–C": 2.142}, "bond_order": 0.85, "relaxed_force_constant_N_per_m": 213, "ligand's_intrinsic_charge_e": -0.29}, {"ligand": "OEt", "count": 1, "distances_Å": {"Sn–O": 1.985}, "bond_order": 0.69, "relaxed_force_constant_N_per_m": 294, "ligand's_intrinsic_charge_e": -0.52}], "angles_degrees": {"C–Sn–C": [112, 114], "C–Sn–O": [102, 107]}, "centre's_charge_e": {"intrinsic": 1.38, "Bader": 1.81}, "dipole_moment_D": 1.96, "highest_filled_level_eV": -6.96, "orbital_gap_eV": 6.52, "zero_point_energy_kJ_per_mol": 465.6, "entropy_at_298_K_J_per_mol_K": 475, "strongest_harmonic_infrared_bands_[cm⁻¹,km/mol]": [[621, 57], [780, 178], [1106, 62], [1146, 160], [2950, 67]], "atoms_Å": "Sn 0.000 0.000 0.000; C -1.917 -0.956 0.014; H -1.916 -1.802 0.701; H -2.157 -1.313 -0.987; H -2.686 -0.251 0.331; C 0.444 0.943 1.871; H -0.379 1.593 2.168; H 1.350 1.540 1.775; H 0.595 0.194 2.649; C 1.576 -1.218 -0.761; H 1.748 -2.079 -0.115; H 1.312 -1.569 -1.758; H 2.491 -0.632 -0.824; C -0.908 3.444 -2.366; C -1.049 2.467 -1.221; O -0.096 1.447 -1.356; H -1.054 2.934 -3.319; H -1.643 4.249 -2.285; H 0.091 3.884 -2.366; H -0.926 3.005 -0.268; H -2.072 2.057 -1.219"}}, {"species": "SnHMe3", "name": "hydridotrimethyltin", "formula": "C3H10Sn", "spin": "singlet", "starts_relaxed": {"by the learned potential": 16, "by DFT, until clearly higher": 1}, "in_PBE0-D3(BJ)": {"bonds_to_the_centre": [{"ligand": "H", "count": 1, "distances_Å": {"Sn–H": 1.722}, "bond_order": 0.92, "relaxed_force_constant_N_per_m": 208, "ligand's_intrinsic_charge_e": -0.17}, {"ligand": "Me", "count": 3, "distances_Å": {"Sn–C": 2.146}, "bond_order": 0.89, "relaxed_force_constant_N_per_m": 214, "ligand's_intrinsic_charge_e": -0.29}], "angles_degrees": {"C–Sn–C": [110], "C–Sn–H": [109]}, "centre's_charge_e": {"intrinsic": 1.03, "Bader": 1.55}, "dipole_moment_D": 0.58, "highest_filled_level_eV": -7.83, "orbital_gap_eV": 7.56, "zero_point_energy_kJ_per_mol": 300.8, "entropy_at_298_K_J_per_mol_K": 370, "strongest_harmonic_infrared_bands_[cm⁻¹,km/mol]": [[513, 147], [765, 155], [787, 101], [1889, 217], [3155, 43]], "atoms_Å": "Sn 0.000 0.000 0.000; H -1.042 -1.278 0.495; C 1.783 -0.826 -0.864; H 2.446 -0.023 -1.187; H 1.535 -1.443 -1.728; H 2.308 -1.441 -0.134; C -1.004 1.217 -1.455; H -1.919 1.633 -1.033; H -0.357 2.038 -1.764; H -1.262 0.625 -2.333; C 0.515 1.197 1.705; H -0.380 1.625 2.156; H 1.028 0.592 2.452; H 1.176 2.009 1.400"}}, {"species": "MeCHO", "name": "acetaldehyde", "formula": "C2H4O", "smiles": "CC=O", "spin": "singlet"}], "run_times": ["search over shapes, conformers and spins, with the learned potential OrbMol-v2, 3 runs (7 to 21 atoms): 18 to 119 s each on 4 vCPUs (AMD EPYC).", "PBE0-D3(BJ) relaxations and vibrations, in the DFT code (21 atoms): 245 s on 8 vCPUs (AMD EPYC).", "single points in four functionals, with PBE0's charges and bond orders, in the DFT code, 2 runs (21 atoms): 113 to 167 s each on 8 vCPUs (AMD EPYC).", "PBE0-D3(BJ) relaxations and vibrations, in the DFT code, 2 runs (7 to 14 atoms): 23 to 156 s each on 4 vCPUs (AMD EPYC).", "single points in four functionals, with PBE0's charges and bond orders, in the DFT code, 2 runs (7 to 14 atoms): 18 to 93 s each on 4 vCPUs (AMD EPYC).", "PBE0 single points without and with spin–orbit coupling, in the DFT code, 2 runs (21 atoms): 11 to 14 s each on 8 vCPUs (AMD EPYC).", "CCSD(T) in a triple-zeta basis, and MP2 in a quadruple-zeta one, in the DFT code, 2 runs (21 atoms): 215 to 280 s each on 32 vCPUs (AMD EPYC, Intel Xeon).", "PBE0 single points without and with spin–orbit coupling, in the DFT code, 2 runs (7 to 14 atoms): 4 to 12 s each on 4 vCPUs (AMD EPYC).", "CCSD(T) in a triple-zeta basis, and MP2 in a quadruple-zeta one, in the DFT code (14 atoms): 51 s on 16 vCPUs (AMD EPYC).", "CCSD(T) in a triple-zeta basis, and MP2 in a quadruple-zeta one, in the DFT code (7 atoms): 10 s on 4 vCPUs (AMD EPYC).", "search for the saddle point, with the learned potential OrbMol-v2 (21 atoms): 855 s on 4 vCPUs (AMD EPYC).", "PBE0-D3(BJ) saddle search and vibrations, in the DFT code (21 atoms): 133 s on 8 vCPUs (AMD EPYC)."]}